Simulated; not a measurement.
{"material": "amorphous Si₆₉Al₂₅La₆ oxynitride with 55% N", "family": "silicate glasses and oxynitrides", "design": {"base": "Si", "second": "La", "second_percent": 6, "third": "Al", "third_percent": 25, "fourth": null, "fourth_percent": 0, "nitrogen": 55}, "nominal_atomic_percent": {"Al": 10.22, "La": 2.45, "N": 32.52, "O": 26.61, "Si": 28.2}, "method": "One cell of this glass, which learned potentials quenched from the melt and DFT then relaxed. One cell's values scatter about the glass's. Springs kept the hot anions from pairing. So fast a quench leaves more disorder than a real glass has, and the composition may really crystallise or unmix. VASP then calculated the cells in r²SCAN+rVV10 at one k-point, without spin. A cell counts as relaxed if no force is over 0.15 eV/Å. A learned potential proposes how the ions follow a strain or a field, and directions in which it slides are pinned. That can leave one cell's modulus a fifth too high. The moduli are Voigt's averages, an upper bound. Neighbours are counted within 1.32 times the cation's usual distance to its three nearest anions, and their means are over the cations. The mean bond length averages each kind of bond's median. The formation energy is from the elements' crystals and molecules, whose runs had their own cutoff and k-meshes, with no correction. The electrons' responses are plain r²SCAN's. The spectrum is of independent electrons on a finer mesh, with the empty bands raised by HSE06's shift. Tauc's line is fitted where α is 30,000 to 200,000 per cm, and no gap is given where it ends well below the cells' lowest transitions. The index is at 633 nm, from ε∞ in a finite field, with that spectrum's dispersion.", "check_against_measurements": {"summary": "Against measurements on dense films and bulk glasses of oxides and oxynitrides, this method's mean error, and its root-mean-square error in a change, were: density 1% low and 5% (45 cases); Young's modulus 18% low and 21% (29 cases); index 1% high and 3% (34 cases); dielectric constant κ 3% low and 37% (76 cases); Tauc gap 13% low and 23% (31 cases, and 1 with no value). Over amorphous materials of all sorts, they were 1% high and 2% for 50 bond lengths, and 1% high and 13% for 53 coordination numbers. No formation energy or thermal conductivity was compared.", "properties": {"density": {"bar": "met", "least_change_taken_as_resolved": "12%"}, "Young's modulus": {"bar": "missed, with an error in a change of 21% (23% among films), against a bar of 11% and 64% for predicting no change", "least_change_taken_as_resolved": "26%"}, "refractive index": {"bar": "missed, with an error in a change of 4.1% among films, against a bar of 3.5% and 19% for predicting no change", "least_change_taken_as_resolved": "7%"}, "dielectric constant κ": {"bar": "missed, with an error in a change of 37% (45% among films), against a bar of 15% and 90% for predicting no change", "least_change_taken_as_resolved": "57%"}, "Tauc gap": {"bar": "missed, with an error in a change of 23%, against a bar of 9% and 39% for predicting no change", "least_change_taken_as_resolved": "26%"}, "mean bond length": {"bar": "missed, with an error in a change of 2.7% among films, against a bar of 2% and 22% for predicting no change", "least_change_taken_as_resolved": "4%"}, "mean coordination number": {"bar": "missed, with an error in a change of 13% (15% among films), against a bar of 10% and 69% for predicting no change", "least_change_taken_as_resolved": "17%"}}}, "atoms_in_the_cell": {"Al": 10, "La": 2, "N": 32, "O": 26, "Si": 28}, "density_g_per_cm3": 3.15, "youngs_modulus_gpa": 155.018, "mean_coordination": 4.175, "mean_bond_length_angstrom": 1.815, "formation_energy_ev_per_atom": -1.913, "bulk_modulus_gpa": 96.975, "shear_modulus_gpa": 62.833, "failures": [], "structure_from_the_learned_potential": {"cubic_cell_side_angstrom": 10.519, "positions_angstrom": {"Al": [[3.911, 6.367, 8.556], [9.861, 2.005, 3.594], [5.797, 4.027, 7.753], [6.948, 4.842, 1.813], [4.305, 7.883, 3.847], [3.064, 0.763, 10.411], [7.288, 2.086, 2.964], [0.636, 5.324, 0.702], [1.758, 7.701, 6.137], [7.465, 0.898, 5.771]], "La": [[4.916, 10.489, 7.755], [2.092, 5.307, 4.02]], "N": [[3.105, 7.266, 5.073], [3.688, 7.104, 2.198], [5.68, 0.094, 5.221], [1.359, 8.818, 2.082], [0.491, 3.481, 0.786], [0.154, 6.016, 9.498], [1.328, 0.925, 6.116], [0.405, 8.822, 5.353], [0.517, 6.361, 6.653], [6.683, 3.34, 6.161], [2.389, 7.635, 8.179], [5.115, 4.653, 1.735], [8.188, 9.689, 5.376], [0.199, 8.684, 9.526], [8.857, 7.02, 4.813], [0.483, 6.11, 2.368], [2.807, 3.348, 2.639], [8.872, 2.157, 2.086], [10.152, 0.553, 8.458], [2.624, 5.087, 8.134], [3.14, 2.631, 10.424], [8.234, 4.422, 0.594], [4.266, 2.872, 7.837], [7.894, 7.556, 9.242], [3.985, 9.589, 3.012], [9.296, 8.605, 2.919], [5.94, 3.578, 9.572], [5.415, 1.804, 2.894], [2.279, 0.008, 8.77], [0.403, 0.469, 3.509], [6.199, 8.047, 4.12], [8.622, 2.347, 9.749]], "O": [[6.498, 5.671, 5.033], [4.804, 0.979, 9.812], [5.74, 9.061, 9.29], [8.28, 10.048, 9.927], [9.343, 7.493, 0.827], [8.24, 6.468, 7.133], [9.144, 2.36, 6.984], [7.334, 0.851, 7.613], [2.491, 5.089, 0.717], [3.01, 9.02, 0.115], [3.251, 1.31, 4.483], [2.248, 0.695, 1.439], [0.676, 2.926, 4.323], [7.839, 4.317, 8.17], [4.665, 3.975, 4.321], [7.119, 3.88, 3.37], [1.499, 2.566, 8.115], [10.367, 0.198, 0.775], [6.327, 8.365, 6.847], [8.259, 1.75, 4.468], [5.637, 6.031, 7.844], [7.51, 6.457, 2.536], [2.491, 3.486, 5.91], [9.21, 4.568, 5.759], [4.439, 6.433, 10.188], [6.962, 8.661, 1.131]], "Si": [[7.281, 6.775, 4.206], [2.72, 3.505, 7.558], [9.61, 7.333, 9.674], [4.563, 0.526, 3.791], [6.578, 9.128, 5.335], [7.588, 3.7, 9.726], [1.943, 8.896, 9.287], [4.566, 2.625, 9.559], [2.191, 3.366, 1.062], [8.272, 3.679, 6.703], [1.276, 6.125, 8.188], [1.985, 2.208, 5.02], [0.131, 7.693, 2.232], [9.37, 2.997, 0.737], [4.482, 3.338, 2.748], [9.32, 8.659, 4.673], [0.814, 10.36, 4.976], [3.084, 8.678, 1.805], [6.957, 7.136, 7.805], [9.446, 6.136, 6.126], [1.172, 0.999, 7.865], [0.93, 10.477, 1.97], [3.998, 5.831, 1.088], [8.13, 7.912, 1.907], [8.728, 1.459, 8.313], [7.122, 8.893, 10.024], [6.205, 4.121, 4.746], [9.907, 10.154, 9.861]]}}, "structure_relaxed_by_dft": {"cubic_cell_side_angstrom": 10.503, "positions_angstrom": {"Al": [[3.916, 6.372, 8.536], [9.839, 2.018, 3.596], [5.788, 4.015, 7.754], [6.936, 4.842, 1.815], [4.324, 7.899, 3.839], [3.072, 0.712, 10.401], [7.277, 2.102, 2.977], [0.645, 5.307, 0.712], [1.768, 7.701, 6.15], [7.486, 0.896, 5.786]], "La": [[4.869, 10.465, 7.695], [2.123, 5.328, 4.006]], "N": [[3.142, 7.289, 5.094], [3.69, 7.11, 2.197], [5.697, 0.101, 5.205], [1.35, 8.812, 2.069], [0.494, 3.465, 0.796], [0.165, 5.997, 9.495], [1.333, 0.936, 6.094], [0.437, 8.806, 5.325], [0.532, 6.344, 6.637], [6.649, 3.334, 6.15], [2.392, 7.621, 8.171], [5.097, 4.653, 1.739], [8.205, 9.683, 5.399], [0.197, 8.664, 9.511], [8.859, 7.008, 4.808], [0.492, 6.109, 2.36], [2.798, 3.321, 2.66], [8.847, 2.152, 2.088], [10.126, 0.544, 8.433], [2.644, 5.076, 8.123], [3.143, 2.595, 10.423], [8.223, 4.425, 0.594], [4.264, 2.829, 7.826], [7.875, 7.524, 9.241], [3.989, 9.593, 3.002], [9.271, 8.606, 2.915], [5.923, 3.562, 9.575], [5.411, 1.816, 2.902], [2.263, 0.012, 8.738], [0.385, 0.474, 3.501], [6.225, 8.062, 4.079], [8.609, 2.347, 9.736]], "O": [[6.482, 5.685, 5.034], [4.804, 0.941, 9.781], [5.718, 9.007, 9.222], [8.248, 10.026, 9.899], [9.323, 7.487, 0.833], [8.25, 6.454, 7.142], [9.095, 2.325, 6.96], [7.297, 0.833, 7.618], [2.493, 5.067, 0.749], [3.005, 9.06, 0.114], [3.262, 1.296, 4.5], [2.222, 0.713, 1.435], [0.666, 2.936, 4.319], [7.808, 4.292, 8.153], [4.643, 4.0, 4.318], [7.098, 3.891, 3.375], [1.48, 2.581, 8.094], [10.325, 0.196, 0.767], [6.333, 8.336, 6.813], [8.242, 1.768, 4.478], [5.633, 6.011, 7.83], [7.502, 6.447, 2.531], [2.502, 3.495, 5.895], [9.191, 4.551, 5.755], [4.427, 6.432, 10.172], [6.918, 8.624, 1.109]], "Si": [[7.282, 6.773, 4.203], [2.73, 3.495, 7.547], [9.596, 7.31, 9.664], [4.576, 0.532, 3.792], [6.595, 9.12, 5.32], [7.567, 3.693, 9.72], [1.932, 8.892, 9.261], [4.561, 2.594, 9.552], [2.192, 3.331, 1.072], [8.242, 3.659, 6.682], [1.283, 6.096, 8.177], [1.992, 2.223, 4.996], [0.114, 7.689, 2.213], [9.354, 2.988, 0.742], [4.47, 3.336, 2.753], [9.322, 8.655, 4.673], [0.841, 10.346, 4.952], [3.078, 8.687, 1.811], [6.951, 7.122, 7.795], [9.442, 6.121, 6.119], [1.156, 1.011, 7.84], [0.905, 10.468, 1.963], [3.993, 5.829, 1.092], [8.097, 7.916, 1.913], [8.696, 1.44, 8.312], [7.09, 8.869, 9.99], [6.182, 4.135, 4.751], [9.882, 10.128, 9.836]]}}, "run_times": ["melt and quench on the learned potential PET-MAD-S 1.6 (with VASP's single points, to correct its pressure), 6 runs (98 to 103 atoms): 6,658 to 10,294 s each on 4 vCPUs (AMD EPYC).", "r²SCAN+rVV10 relaxation in VASP, 6 runs (98 to 103 atoms): 200 to 528 s each on 16 vCPUs (AMD EPYC, Intel Xeon).", "r²SCAN response to a field in VASP, 4 runs (98 to 103 atoms): 712 to 1,499 s each on 16 vCPUs (AMD EPYC, Intel Xeon).", "r²SCAN+rVV10 force constants in VASP, 4 runs (98 to 103 atoms): 482 to 870 s each on 16 vCPUs (AMD EPYC, Intel Xeon).", "r²SCAN+rVV10 elastic constants in VASP, 5 runs (98 to 103 atoms): 563 to 811 s each on 16 vCPUs (AMD EPYC, Intel Xeon).", "HSE06 levels in VASP, 4 runs (98 to 103 atoms): 73 to 141 s each on 16 vCPUs (AMD EPYC, Intel Xeon).", "r²SCAN optical spectrum in VASP, 4 runs (98 to 103 atoms): 336 to 781 s each on 16 vCPUs (AMD EPYC, Intel Xeon).", "r²SCAN+rVV10 elastic constants in VASP, with no result: 893 s on 16 vCPUs (AMD EPYC)."]}